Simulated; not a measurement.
{"defect": "a vacancy of Zn", "passivant": "H", "place": "2.3 Å into the ZnO from interface 1, ZnO(11-20) under amorphous Al₂O₃", "stack": "amorphous Al₂O₃ on ZnO(11-20)", "series": ["H at one Zn vacancy (at Zn55, a vacancy of Zn) in a stack of amorphous Al₂O₃ on ZnO(11-20), by the number of passivating atoms"], "model": "The clean cell has 253 atoms and is 11.2 × 10.4 Å in the plane. It repeats 13 Å of ZnO and 12 Å of amorphous Al₂O₃, with no vacuum. The periodic stack has 13 Å of ZnO(11-20), at its own lattice, and 12 Å of amorphous Al₂O₃, with two abrupt interfaces and no hydrogen. The glass was melted and quenched between the crystal's faces, with springs to keep the crystal whole, on the learned potential NEP89, and then annealed on the learned potential PET-MAD, while a restraint kept the layers from polarising along the normal. This one was chosen from 8 that r²SCAN relaxed, by their energies, gaps, built-in fields and odd coordinations. r²SCAN aged it by keeping whichever of 210 local disturbances lowered it without ordering the glass further, and relaxed its atoms and its period. One that lowered it by 0.3 eV, at rough settings, wasn't kept. It is one model of many possible local structures. The disorder of so small a cell leaves a built-in field of about 0.7 V/nm in the film, in HSE06, which shifts its levels with depth.", "method": "Plane-wave PAW DFT in our DFT code, with waves that fade out about a cutoff of 510 eV and end at 561, the one k-point (¼, ¼, ¼) and 0.01 eV of Gaussian smearing. The meta-GGA r²SCAN and the screened hybrid HSE06 each relaxed all the atoms, at a fixed lattice. The learned potential PET-MAD, which knows no charge, relaxed 78 starts of the bare defect and 46 with the passivant, and proposed their forms. Rough neutral single points, and then the relaxed states' orbitals, suggested which charges could be stable with the Fermi level between about 0.0 and 2.8 eV on HSE06's scale below. No charge past ±4 was tried, nor past ±2 in a cell that differs from the clean one only by an O atom or an added H. r²SCAN relaxed the likeliest forms, and any that were built by rule, with the charge +4, +3, +2, +1, 0, −1 or −2 when bare and +3, +2, +1, 0 or −1 with the passivant. In each charge that the bare defect or the passivated one held, it also relaxed any new form among the lowest two that another learned potential found from those forms and 32 or more distortions. For the bare and the passivated defect that search had two rounds, whose starts and forms are counted together, repeats included. The second had more and other distortions, and handed up to twice as many forms to r²SCAN. HSE06 relaxed the lowest of them, and further starts. Each charge's lowest state was then solved again with a free spin and a search for lower electronic states. A charge counts only if it stays at the defect, and its periodic images are removed by this study's own solution of Komsa and Pasquarello's model for layered dielectrics. The single points are only of the charges that HSE06 holds. So small a cell can't show a shallow level. A layer's band edges are calculated apart, in the same functional on a k-mesh, and lined up by the potential at its inner atoms. They are the bulk material's, and lack a thin layer's confinement, though a monolayer's are those of the lone sheet. A crystal's have r²SCAN's shift from spin–orbit coupling, which nothing else has, and a glass's lie in the tails of its bands. No energy has vibrations or temperature.", "known_errors": "Against 10 measured activation energies of H₂'s reaction with dangling bonds and of the H's loss, with zero-point terms, HSE06 was 0.35 eV off on average (16% of their size). That missed our marks, but beat predicting no change between like cases. The others' mean misses were: HISS 0.36 eV (17%), r²SCAN 0.39 eV (18%). At the Si and Ge of a channel, its barriers counted from H₂ in the gas were on average 0.33 eV too low (21%), and its energies to free an H atom 0.48 eV too high (18%). Some of the measured barriers count from H₂ dissolved in the oxide, which could move that first error by 0.1 eV (6%) either way. Those are all in Si, SiGe, SiC or SiO₂, and no other material's, passivant's or step's energy was checked. r²SCAN's anharmonic X–H stretches were on average 2.6% from 12 measured ones, some of them on free surfaces. That failed our check, as it did no better between like cases than predicting no change. Against 10 measured levels of dangling bonds at Si and SiC under SiO₂, HSE06 was 0.58 eV off on average (28% of the gap). That failed our check, as it did no better between like cases than predicting no change. On Si its +1/0 levels were on average 0.31 eV too low (28%), and its 0/−1 levels 0.13 eV too high (12%). On SiC those of a C adatom over a second-layer C, which may not be the measured centre, were 2.01 eV too high (62%). Against 46 measured levels of main-group defects in bulk crystals, placed in the middle of such stacks' channels, HSE06 gave a value for 43, and was 0.13 eV off on average (7% of the gap). That missed our marks, but beat predicting no change between like cases. Against 24 measured levels of transition metals placed likewise, HSE06 was 0.18 eV off on average (13% of the gap). That passed our check. Against 9 measured levels in insulators, which are less surely assigned, HSE06 gave a value for 7, and was 0.54 eV off on average (8% of the insulator's calculated gap), mostly too low. That missed our marks, but beat predicting no change between like cases. Against 36 measured valence offsets at insulators, HSE06 was 0.73 eV off on average (36% of their size), mostly too low. That missed our marks, but beat predicting no change between like cases. HSE06's isotropic hyperfine couplings were a median of 22% from 9 measured ones. That missed our marks, but beat predicting no change between like cases. This stack's HSE06 barrier for holes from ZnO into amorphous Al₂O₃, as a mean over its interfaces, is 0.93 eV (85%) under the median of 2 laboratories' measurements. A 4×4 k-mesh moved r²SCAN's formation energies of seven defects by up to 0.03 eV (about 1%) in a stack on Si that is 12 Å wide, and a Si vacancy's by 0.18 eV (about 5%) in one of 11 Å. The search for forms had one round unless the method says two, and it can miss a lower one, above all in a glass. After one round, a harder search put some charge over 0.1 eV lower in r²SCAN in 18 of 70 random defects, by 0.55 eV on average (19% of those formation energies) and up to 1.3. After two, a third round did so in 8 of 50 others, by 0.47 eV on average (23% of those formation energies) and up to 1.0. A state with fewer than two unpaired electrons had our DFT code's light search for lower electronic states, and its standard one lowered none of 180 such states. In 139 defects, VASP's r²SCAN levels on the same structures differed by 0.02 eV on average (0.8% of the first layer's HSE06 gap). In 73 cases drawn at random, a wider search from another seed found a passivated form over 0.1 eV lower in r²SCAN for 21, by up to 3.44 eV (74% of its binding energy). In 69 cases, VASP's r²SCAN binding energy on the same structures differed by 0.03 eV on average (0.5%).", "notes": ["The lone interstitial: In HSE06's charge +1 it brings the new bond O79–H254.", "In HSE06 the valence band of amorphous Al₂O₃ reaches into the gap of ZnO, to 0.26 eV, so a level or a Fermi level under that lies in that band.", "Bare: In HSE06's charge +2 a neighbouring O has moved into the vacant site and left its own, which makes another defect. So a level between such a charge and another joins two different defects.", "With the passivant: In HSE06's charge +3 a neighbouring O has moved into the vacant site and left its own, which makes another defect. So a level between such a charge and another joins two different defects.", "With the passivant: In charge 0 the atoms ended in different forms in HSE06 and r²SCAN, so part of their difference is one of structure.", "With the passivant: At a level outside the gap of ZnO, one of the two charges would in time give its carrier to those bands. It stays at the defect here, since this thin cell's gap is wider or its own atoms hold it."], "conventions": "Edges, levels and orbitals count from each functional's own valence edge of ZnO, where that layer comes nearest to the bare defect, though a lone interstitial inside that layer counts from the edge at its own place. A built-in field makes that edge vary with depth, which moves any energy that changes the charge. A binding energy is what it takes to remove the passivant, and a reaction energy is negative where passivation gives energy off. An energy at an edge or at mid-gap has the Fermi level there in ZnO, and each defect in its lowest held charge. Atoms keep their numbers in the clean stack, added ones follow those, and z runs across the layers. Each near atom is at its periodic image nearest the defect, so a bond may cross the cell's edge. An IAO charge is an atom's charge in our DFT code's intrinsic atomic orbitals.", "band_edges_eV": {"HSE06": {"ZnO": {"valence": 0.0, "conduction": 2.52}, "amorphous Al₂O₃": {"valence": 0.26, "conduction": 5.7}}, "HISS": {"ZnO": {"valence": 0.0, "conduction": 3.44}, "amorphous Al₂O₃": {"valence": 0.17, "conduction": 6.68}}, "TASK": {"ZnO": {"valence": 0.0, "conduction": 2.21}, "amorphous Al₂O₃": {"valence": 0.05, "conduction": 6.17}}, "r²SCAN": {"ZnO": {"valence": 0.0, "conduction": 1.24}, "amorphous Al₂O₃": {"valence": 0.14, "conduction": 4.51}}, "G₀W₀ from HSE06, in the bulk crystal, on HSE06's scale, with no like correction to the defect's levels": {"known_error": "G₀W₀'s edges aren't shown to be better than the hybrids'. It has no vertex terms or vibrations, its gap of Si is 1.41 eV, or 26% over the 1.12 measured at room temperature, and a start from r²SCAN made seven crystals' gaps 6 to 15% narrower.", "ZnO": {"valence": -1.18, "conduction": 2.63}}}, "binding_energy_eV": {"against a free H atom": {"with both in charge +2": {"HSE06": 4.7, "HISS": 4.94, "r²SCAN": 4.86}, "with both in charge +1": {"HSE06": 4.71, "HISS": 4.83, "r²SCAN": 4.75}, "with both in charge 0": {"HSE06": 5.39, "HISS": 5.42, "r²SCAN": 5.1}, "with both in charge −1": {"HSE06": 5.19, "HISS": 5.44, "r²SCAN": 5.06}, "at the valence edge": {"HSE06": 4.7, "HISS": 5.17, "r²SCAN": 5.04}, "at mid-gap": {"HSE06": 5.19, "HISS": 5.41, "r²SCAN": 4.95}, "at the conduction edge": {"HSE06": 4.02, "HISS": 3.71, "r²SCAN": 4.33}}, "against interstitial H, as found at one place 5.5 Å into the ZnO": {"at the valence edge, where HSE06 gives that the charge +1": {"r²SCAN": 2.04}, "at mid-gap, where HSE06 gives that the charge +1": {"HSE06": 2.52, "r²SCAN": 2.57}, "at the conduction edge, where HSE06 gives that the charge +1": {"HSE06": 2.62, "r²SCAN": 2.57}}}, "reaction_energy_at_mid-gap_eV": {"exchanging atoms with H₂ molecules": {"HSE06": -2.92, "HISS": -3.15, "r²SCAN": -2.61}}, "effect on the gap of ZnO": {"bare, it has a deep level in the gap; with the passivant, it has a deep level in the gap": ["HSE06", "HISS", "TASK", "r²SCAN"]}, "lowest_held_charges_as_the_Fermi_level_rises_through_that_gap": {"bare": {"HSE06": ["+2", "+1", "−1", "−2"], "HISS": ["+2", "+1", "−2"], "TASK": ["+1", "−1", "−2"], "r²SCAN": ["+1", "0", "−1", "−2"]}, "passivated": {"HSE06": ["+2", "+1", "0", "−1"], "HISS": ["+3", "+2", "+1", "−1"], "TASK": ["0", "−1"], "r²SCAN": ["0", "−1"]}}, "charge_transition_levels_eV": {"bare": {"+2/+1": {"HSE06": 0.66, "HISS": 0.97, "TASK": -0.53, "r²SCAN": -0.38}, "+1/0, which are never the lowest together in HSE06": {"HSE06": 1.66, "HISS": 2.11, "TASK": 0.31, "r²SCAN": 0.06}, "+1/−1": {"HSE06": 1.24, "HISS": 1.74, "TASK": 0.15, "r²SCAN": 0.15}, "0/−1, which are never the lowest together in HSE06": {"HSE06": 0.82, "HISS": 1.36, "TASK": -0.02, "r²SCAN": 0.24}, "−1/−2": {"HSE06": 1.36, "HISS": 1.7, "TASK": 0.45, "r²SCAN": 0.51}}, "passivated": {"+3/+2": {"HSE06": -0.03, "HISS": 0.23, "TASK": -1.31}, "+2/+1": {"HSE06": 0.65, "HISS": 1.09, "TASK": -0.43, "r²SCAN": -0.28}, "+1/0": {"HSE06": 0.98, "HISS": 1.52, "TASK": -0.22, "r²SCAN": -0.29}, "0/−1": {"HSE06": 1.02, "HISS": 1.34, "TASK": 0.09, "r²SCAN": 0.28}}}, "agreement_of_the_functionals": {"spread_of_the_binding_energy_at_mid-gap": "0.46 eV, or 9% of HSE06's binding energy", "all_give_the_reaction_with_the_elements_one_sign": true}, "bare_at_mid-gap_in_HSE06": [{"charge": "−1", "net_spin_moment_mu_B": 1, "atoms": [{"atom": "O83", "bonds_angstrom": {"Zn47": 1.886, "Zn39": 1.886, "Zn42": 1.898}, "bond_angles_degrees": [112.6, 113.9, 114.4], "iao_charge": -1.46, "iao_charge_in_the_clean_stack": -1.44}, {"atom": "O109", "bonds_angstrom": {"Zn45": 1.869, "Zn50": 1.875, "Zn63": 1.877}, "bond_angles_degrees": [113.6, 118.7, 120.4], "iao_charge": -1.45, "iao_charge_in_the_clean_stack": -1.44}, {"atom": "O250", "bonds_angstrom": {"Zn61": 1.935, "Zn60": 1.99, "Al150": 2.002}, "bond_angles_degrees": [107.1, 117.2, 129.1], "iao_charge": -0.87, "iao_charge_in_the_clean_stack": -1.24}, {"atom": "O104", "bonds_angstrom": {"Zn49": 1.88, "Zn41": 1.885, "Zn59": 1.885}, "bond_angles_degrees": [114.3, 120.0, 123.8], "iao_charge": -1.45, "iao_charge_in_the_clean_stack": -1.44}, {"atom": "O206", "bonds_angstrom": {"Al150": 1.758, "Al151": 1.765}, "bond_angles_degrees": [145.9], "iao_charge_in_the_clean_stack": -0.96}, {"atom": "Al176", "bonds_angstrom": {"O241": 1.744, "O218": 1.749, "O240": 1.781, "O238": 1.797}, "bond_angles_degrees": [88.7, 96.7, 105.1, 105.4, 116.5, 144.7], "iao_charge": 1.25, "iao_charge_in_the_clean_stack": 1.25}, {"atom": "O207", "bonds_angstrom": {"Al170": 1.754, "Al142": 1.853, "Al175": 1.877}, "bond_angles_degrees": [94.7, 98.1, 166.0], "iao_charge": -0.91, "iao_charge_in_the_clean_stack": -0.88}], "distances_across_the_defect_angstrom": {"O83–O109": 3.63, "O83–O104": 3.67, "O83–O250": 3.84, "O250–O104": 3.85, "O109–O250": 3.9, "O109–O104": 3.92}, "new_bonds_angstrom": {"Al150–O224": 2.03}, "broken_bonds_angstrom": {"Al176–O207": 2.71}, "largest_move_of_a_host_atom_angstrom": {"within 5 Å": 0.61, "beyond": 0.29}, "hirshfeld_spins": {"O250": 0.58, "O206": 0.35}, "hyperfine_couplings_MHz": [{"atom": "O250", "isotope": "O-17", "isotropic": -63.0, "principal_values": [-261.4, 35.8, 36.5]}, {"atom": "O206", "isotope": "O-17", "isotropic": -69.8, "principal_values": [-197.0, -6.3, -6.2]}, {"atom": "Zn61", "isotope": "Zn-67", "isotropic": -18.8, "principal_values": [-20.5, -18.4, -17.4]}, {"atom": "Zn60", "isotope": "Zn-67", "isotropic": -17.1, "principal_values": [-19.1, -16.6, -15.6]}], "localised_orbitals": [{"eV": 0.45, "spin": "up", "filling": 1.0, "share_on_the_near_atoms": 0.7, "largest_shares": {"O109": 0.26, "O83": 0.19, "O104": 0.12}}, {"eV": 0.46, "spin": "down", "filling": 1.0, "share_on_the_near_atoms": 0.7, "largest_shares": {"O109": 0.25, "O83": 0.19, "O104": 0.13}}, {"eV": 0.57, "spin": "up", "filling": 1.0, "share_on_the_near_atoms": 0.74, "largest_shares": {"O83": 0.29, "O109": 0.29}}, {"eV": 0.58, "spin": "down", "filling": 1.0, "share_on_the_near_atoms": 0.75, "largest_shares": {"O83": 0.29, "O109": 0.29}}, {"eV": 2.93, "spin": "down", "filling": 0.0, "share_on_the_near_atoms": 0.6, "largest_shares": {"O250": 0.53, "O206": 0.33}}], "included_correction_for_periodic_images_eV": 0.11}], "passivated_in_HSE06": [{"charge": "+3", "net_spin_moment_mu_B": 0, "atoms": [{"atom": "H254", "bonds_angstrom": {"O109": 0.975}, "iao_charge": 0.38}, {"atom": "O83", "bonds_angstrom": {"O250": 1.418, "Zn47": 2.068, "Zn39": 2.182}, "bond_angles_degrees": [110.1, 111.3, 127.2], "iao_charge": -0.7, "iao_charge_in_the_clean_stack": -1.44}, {"atom": "O109", "bonds_angstrom": {"H254": 0.975, "Zn50": 1.998, "Zn45": 2.021, "Zn63": 2.046}, "bond_angles_degrees": [101.7, 106.2, 106.5, 107.6, 114.5, 118.9], "iao_charge": -1.14, "iao_charge_in_the_clean_stack": -1.44}, {"atom": "O250", "bonds_angstrom": {"O83": 1.418, "O104": 1.455}, "bond_angles_degrees": [112.9], "iao_charge": -0.06, "iao_charge_in_the_clean_stack": -1.24}, {"atom": "O104", "bonds_angstrom": {"O250": 1.455, "Zn41": 2.073, "Zn49": 2.146}, "bond_angles_degrees": [106.1, 110.3, 117.6], "iao_charge": -0.74, "iao_charge_in_the_clean_stack": -1.44}, {"atom": "Zn42", "bonds_angstrom": {"O75": 1.888, "O96": 1.906, "O100": 1.934}, "bond_angles_degrees": [112.0, 117.2, 119.4], "iao_charge": 1.44, "iao_charge_in_the_clean_stack": 1.45}, {"atom": "Zn59", "bonds_angstrom": {"O241": 1.92, "O252": 1.966, "O122": 2.011}, "bond_angles_degrees": [112.1, 119.4, 123.3], "iao_charge": 1.51, "iao_charge_in_the_clean_stack": 1.5}, {"atom": "Zn60", "bonds_angstrom": {"O203": 1.883, "O187": 1.888, "O100": 1.91}, "bond_angles_degrees": [105.7, 120.2, 123.8], "iao_charge": 1.49, "iao_charge_in_the_clean_stack": 1.5}], "distances_across_the_defect_angstrom": {"O83–O250": 1.42, "O250–O104": 1.46, "O83–O104": 2.39, "O109–O250": 2.69, "O83–O109": 3.24, "O109–O104": 3.4}, "new_bonds_angstrom": {"Zn61–O206": 2.17, "O83–O250": 1.42, "O104–O250": 1.46, "O109–H254": 0.98, "Al150–O224": 1.84, "Al154–O180": 2.13}, "broken_bonds_angstrom": {"Zn42–O83": 2.73, "Zn59–O104": 2.35, "Zn60–O250": 3.93, "Zn61–O250": 3.21, "Al150–O250": 3.84, "Al176–O207": 2.56}, "largest_move_of_a_host_atom_angstrom": {"within 5 Å": 2.03, "beyond": 0.34}, "localised_orbitals": [{"eV": 3.79, "spin": "both", "filling": 0.0, "share_on_the_near_atoms": 0.45, "largest_shares": {"O250": 0.1, "O83": 0.07, "O104": 0.07, "Zn42": 0.05}}], "included_correction_for_periodic_images_eV": 0.82}, {"charge": "+2", "net_spin_moment_mu_B": 1, "atoms": [{"atom": "H254", "bonds_angstrom": {"O109": 0.963}, "iao_charge": 0.39}, {"atom": "O83", "bonds_angstrom": {"O250": 1.307, "Zn47": 2.232}, "bond_angles_degrees": [113.4], "iao_charge": -0.4, "iao_charge_in_the_clean_stack": -1.44}, {"atom": "O109", "bonds_angstrom": {"H254": 0.963, "Zn45": 2.018, "Zn50": 2.056, "Zn63": 2.087}, "bond_angles_degrees": [101.1, 106.2, 106.8, 111.0, 114.7, 115.9], "iao_charge": -1.12, "iao_charge_in_the_clean_stack": -1.44}, {"atom": "O250", "bonds_angstrom": {"O83": 1.307, "Zn61": 2.171, "Zn60": 2.246}, "bond_angles_degrees": [101.7, 116.9, 120.1], "iao_charge": -0.38, "iao_charge_in_the_clean_stack": -1.24}, {"atom": "O104", "bonds_angstrom": {"Zn41": 1.907, "Zn49": 1.911, "Zn59": 1.929}, "bond_angles_degrees": [114.9, 120.5, 123.5], "iao_charge": -1.45, "iao_charge_in_the_clean_stack": -1.44}, {"atom": "Zn39", "bonds_angstrom": {"O73": 1.88, "O69": 1.89, "O72": 1.9}, "bond_angles_degrees": [116.9, 118.6, 120.2], "iao_charge": 1.43, "iao_charge_in_the_clean_stack": 1.45}, {"atom": "Zn42", "bonds_angstrom": {"O100": 1.913, "O75": 1.914, "O96": 1.928}, "bond_angles_degrees": [116.8, 117.4, 118.4], "iao_charge": 1.45, "iao_charge_in_the_clean_stack": 1.45}, {"atom": "Al150", "bonds_angstrom": {"O241": 1.751, "O206": 1.765, "O128": 1.782, "O224": 1.847}, "bond_angles_degrees": [99.7, 101.3, 104.2, 107.5, 114.8, 126.7], "iao_charge": 1.29, "iao_charge_in_the_clean_stack": 1.22}], "distances_across_the_defect_angstrom": {"O83–O250": 1.31, "O83–O109": 3.19, "O109–O250": 3.21, "O83–O104": 3.59, "O250–O104": 3.64, "O109–O104": 3.8}, "new_bonds_angstrom": {"O83–O250": 1.31, "O109–H254": 0.96, "Al150–O224": 1.85}, "broken_bonds_angstrom": {"Zn39–O83": 3.43, "Zn42–O83": 2.32, "Al150–O250": 3.5, "Al176–O207": 2.68}, "largest_move_of_a_host_atom_angstrom": {"within 5 Å": 1.07, "beyond": 0.28}, "hirshfeld_spins": {"O83": 0.47, "O250": 0.46}, "hyperfine_couplings_MHz": [{"atom": "O83", "isotope": "O-17", "isotropic": -49.6, "principal_values": [-223.8, 35.3, 39.8]}, {"atom": "O250", "isotope": "O-17", "isotropic": -51.7, "principal_values": [-222.4, 31.5, 35.8]}, {"atom": "H254", "isotope": "H-1", "isotropic": 0.7, "principal_values": [-5.5, -2.9, 10.5]}, {"atom": "Zn61", "isotope": "Zn-67", "isotropic": -6.0, "principal_values": [-7.2, -6.3, -4.5]}], "localised_orbitals": [{"eV": 1.62, "spin": "down", "filling": 0.0, "share_on_the_near_atoms": 0.92, "largest_shares": {"O83": 0.43, "O250": 0.42}}], "included_correction_for_periodic_images_eV": 0.35}, {"charge": "+1", "net_spin_moment_mu_B": 0, "atoms": [{"atom": "H254", "bonds_angstrom": {"O109": 0.971}, "iao_charge": 0.4}, {"atom": "O83", "bonds_angstrom": {"O250": 1.474, "Zn47": 2.028, "Zn42": 2.036}, "bond_angles_degrees": [108.8, 110.1, 111.4], "iao_charge_in_the_clean_stack": -1.44}, {"atom": "O109", "bonds_angstrom": {"H254": 0.971, "Zn45": 2.009, "Zn50": 2.056, "Zn63": 2.071}, "bond_angles_degrees": [104.1, 104.2, 106.2, 113.6, 113.8, 113.9], "iao_charge": -1.13, "iao_charge_in_the_clean_stack": -1.44}, {"atom": "O250", "bonds_angstrom": {"O83": 1.474, "Zn61": 2.041, "Zn60": 2.054}, "bond_angles_degrees": [100.8, 114.7, 116.1], "iao_charge": -0.71, "iao_charge_in_the_clean_stack": -1.24}, {"atom": "O104", "bonds_angstrom": {"Zn49": 1.895, "Zn41": 1.896, "Zn59": 1.912}, "bond_angles_degrees": [116.0, 121.0, 121.9], "iao_charge": -1.45, "iao_charge_in_the_clean_stack": -1.44}, {"atom": "Zn39", "bonds_angstrom": {"O73": 1.89, "O69": 1.89, "O72": 1.897}, "bond_angles_degrees": [115.3, 117.9, 118.9], "iao_charge": 1.43, "iao_charge_in_the_clean_stack": 1.45}, {"atom": "Al150", "bonds_angstrom": {"O206": 1.743, "O241": 1.752, "O128": 1.777, "O224": 1.854}, "bond_angles_degrees": [99.4, 101.0, 104.9, 109.1, 115.5, 124.5], "iao_charge": 1.29, "iao_charge_in_the_clean_stack": 1.22}, {"atom": "Al176", "bonds_angstrom": {"O241": 1.742, "O218": 1.743, "O240": 1.766, "O238": 1.809}, "bond_angles_degrees": [90.7, 96.7, 103.4, 105.7, 117.6, 143.8], "iao_charge": 1.24, "iao_charge_in_the_clean_stack": 1.25}], "distances_across_the_defect_angstrom": {"O83–O250": 1.47, "O109–O250": 3.08, "O83–O109": 3.11, "O250–O104": 3.55, "O83–O104": 3.57, "O109–O104": 3.71}, "new_bonds_angstrom": {"O83–O250": 1.47, "O109–H254": 0.97, "Al150–O224": 1.85}, "broken_bonds_angstrom": {"Zn39–O83": 3.21, "Al150–O250": 3.47, "Al176–O207": 2.71}, "largest_move_of_a_host_atom_angstrom": {"within 5 Å": 0.93, "beyond": 0.29}, "localised_orbitals": [{"eV": -0.45, "spin": "both", "filling": 1.0, "share_on_the_near_atoms": 0.51, "largest_shares": {"O104": 0.27, "O83": 0.07, "O250": 0.06, "O86": 0.04}}, {"eV": -0.41, "spin": "both", "filling": 1.0, "share_on_the_near_atoms": 0.39, "largest_shares": {"O250": 0.11, "O83": 0.1, "O104": 0.05, "O228": 0.05}}, {"eV": -0.13, "spin": "both", "filling": 1.0, "share_on_the_near_atoms": 0.82, "largest_shares": {"O83": 0.36, "O250": 0.35}}], "included_correction_for_periodic_images_eV": 0.06}, {"charge": "0", "net_spin_moment_mu_B": 1, "atoms": [{"atom": "H254", "bonds_angstrom": {"O109": 0.971}, "iao_charge": 0.4}, {"atom": "O83", "bonds_angstrom": {"Zn47": 1.907, "Zn39": 1.908, "Zn42": 1.911}, "bond_angles_degrees": [108.7, 110.1, 112.0], "iao_charge": -1.44, "iao_charge_in_the_clean_stack": -1.44}, {"atom": "O109", "bonds_angstrom": {"H254": 0.971, "Zn45": 2.013, "Zn50": 2.04, "Zn63": 2.066}, "bond_angles_degrees": [105.6, 106.7, 106.9, 109.4, 113.6, 114.4], "iao_charge": -1.14, "iao_charge_in_the_clean_stack": -1.44}, {"atom": "O250", "bonds_angstrom": {"Zn61": 1.931, "Zn60": 1.981, "Al150": 2.016}, "bond_angles_degrees": [107.3, 116.3, 129.3], "iao_charge": -0.88, "iao_charge_in_the_clean_stack": -1.24}, {"atom": "O104", "bonds_angstrom": {"Zn49": 1.884, "Zn59": 1.893, "Zn41": 1.893}, "bond_angles_degrees": [112.3, 117.9, 119.9], "iao_charge": -1.44, "iao_charge_in_the_clean_stack": -1.44}, {"atom": "O206", "bonds_angstrom": {"Al150": 1.762, "Al151": 1.766}, "bond_angles_degrees": [144.5], "iao_charge": -0.76, "iao_charge_in_the_clean_stack": -0.96}, {"atom": "Al176", "bonds_angstrom": {"O241": 1.743, "O218": 1.748, "O240": 1.777, "O238": 1.815}, "bond_angles_degrees": [89.2, 95.8, 104.0, 105.8, 115.0, 146.6], "iao_charge": 1.24, "iao_charge_in_the_clean_stack": 1.25}, {"atom": "O207", "bonds_angstrom": {"Al170": 1.76, "Al142": 1.861, "Al175": 1.874}, "bond_angles_degrees": [94.5, 97.6, 165.4], "iao_charge": -0.9, "iao_charge_in_the_clean_stack": -0.88}], "distances_across_the_defect_angstrom": {"O83–O109": 3.23, "O83–O104": 3.42, "O109–O104": 3.49, "O109–O250": 3.7, "O250–O104": 3.72, "O83–O250": 3.75}, "new_bonds_angstrom": {"O109–H254": 0.97, "Al150–O224": 2.0}, "broken_bonds_angstrom": {"Al176–O207": 2.65}, "largest_move_of_a_host_atom_angstrom": {"within 5 Å": 0.61, "beyond": 0.27}, "hirshfeld_spins": {"O250": 0.57, "O206": 0.37}, "hyperfine_couplings_MHz": [{"atom": "O250", "isotope": "O-17", "isotropic": -64.7, "principal_values": [-258.5, 31.9, 32.5]}, {"atom": "O206", "isotope": "O-17", "isotropic": -73.5, "principal_values": [-204.6, -8.0, -8.0]}, {"atom": "Zn61", "isotope": "Zn-67", "isotropic": -18.4, "principal_values": [-20.0, -18.0, -17.2]}, {"atom": "Zn60", "isotope": "Zn-67", "isotropic": -16.7, "principal_values": [-18.7, -16.3, -15.2]}], "localised_orbitals": [{"eV": 0.08, "spin": "up", "filling": 1.0, "share_on_the_near_atoms": 0.56, "largest_shares": {"O83": 0.28, "O104": 0.15, "O73": 0.04}}, {"eV": 0.08, "spin": "down", "filling": 1.0, "share_on_the_near_atoms": 0.57, "largest_shares": {"O83": 0.28, "O104": 0.15}}, {"eV": 2.57, "spin": "down", "filling": 0.0, "share_on_the_near_atoms": 0.57, "largest_shares": {"O250": 0.51, "O206": 0.34}}], "included_correction_for_periodic_images_eV": -0.01}, {"charge": "−1", "net_spin_moment_mu_B": 0, "atoms": [{"atom": "H254", "bonds_angstrom": {"O83": 0.976}, "iao_charge": 0.4}, {"atom": "O83", "bonds_angstrom": {"H254": 0.976, "Zn39": 2.024, "Zn47": 2.036, "Zn42": 2.06}, "bond_angles_degrees": [104.2, 107.3, 109.0, 110.3, 111.0, 114.8], "iao_charge": -1.14, "iao_charge_in_the_clean_stack": -1.44}, {"atom": "O109", "bonds_angstrom": {"Zn45": 1.873, "Zn50": 1.89, "Zn63": 1.906}, "bond_angles_degrees": [107.7, 117.0, 118.8], "iao_charge": -1.45, "iao_charge_in_the_clean_stack": -1.44}, {"atom": "O250", "bonds_angstrom": {"Al150": 1.8, "Zn61": 1.914, "Zn60": 1.943}, "bond_angles_degrees": [102.7, 104.6, 107.9], "iao_charge": -1.2, "iao_charge_in_the_clean_stack": -1.24}, {"atom": "O104", "bonds_angstrom": {"Zn41": 1.877, "Zn49": 1.889, "Zn59": 1.9}, "bond_angles_degrees": [116.8, 117.4, 121.6], "iao_charge": -1.45, "iao_charge_in_the_clean_stack": -1.44}, {"atom": "Al176", "bonds_angstrom": {"O241": 1.761, "O218": 1.77, "O240": 1.801, "O238": 1.824}, "bond_angles_degrees": [87.8, 94.1, 101.1, 105.8, 111.6, 153.9], "iao_charge": 1.26, "iao_charge_in_the_clean_stack": 1.25}, {"atom": "O207", "bonds_angstrom": {"Al170": 1.749, "Al175": 1.847, "Al142": 1.869}, "bond_angles_degrees": [95.6, 99.7, 161.9], "iao_charge": -0.9, "iao_charge_in_the_clean_stack": -0.88}], "distances_across_the_defect_angstrom": {"O83–O250": 3.02, "O83–O109": 3.33, "O109–O250": 3.4, "O83–O104": 3.48, "O250–O104": 3.51, "O109–O104": 3.76}, "new_bonds_angstrom": {"O83–H254": 0.98}, "broken_bonds_angstrom": {"Al176–O207": 2.63}, "largest_move_of_a_host_atom_angstrom": {"within 5 Å": 0.35, "beyond": 0.27}, "localised_orbitals": [{"eV": 0.09, "spin": "both", "filling": 1.0, "share_on_the_near_atoms": 0.38, "largest_shares": {"O206": 0.16, "O104": 0.13, "O250": 0.06, "O109": 0.06}}, {"eV": 0.11, "spin": "both", "filling": 1.0, "share_on_the_near_atoms": 0.47, "largest_shares": {"O109": 0.17, "O104": 0.08, "O128": 0.07, "O224": 0.07}}, {"eV": 0.21, "spin": "both", "filling": 1.0, "share_on_the_near_atoms": 0.57, "largest_shares": {"O104": 0.31, "O206": 0.16, "O250": 0.12}}, {"eV": 0.37, "spin": "both", "filling": 1.0, "share_on_the_near_atoms": 0.61, "largest_shares": {"O109": 0.38, "O250": 0.09, "O206": 0.08, "O224": 0.07}}], "included_correction_for_periodic_images_eV": 0.07, "near_atoms_angstrom": {"H254": [1.07, -0.24, -0.66], "O109": [-1.5, -0.6, 0.02], "O83": [1.46, -0.49, -1.52], "O250": [1.56, -0.54, 1.5], "O104": [0.61, 2.51, 0.04], "Zn45": [-2.29, 0.15, -1.5], "Zn63": [-2.15, -0.01, 1.71], "Zn50": [-1.28, -2.47, 0.1], "Zn49": [-1.26, 2.71, 0.05], "O128": [-0.74, -0.79, 2.89], "Al150": [0.79, 0.09, 3.0], "Zn39": [0.46, 0.21, -3.14], "O100": [0.55, -3.21, 0.08], "Zn42": [1.44, -2.55, -1.5], "Zn60": [1.46, -2.47, 1.68], "O238": [-2.15, 2.0, 1.69], "O69": [-1.38, -0.44, -3.17], "O241": [0.29, 1.8, 2.98], "Zn59": [1.51, 2.69, 1.71], "Zn41": [1.5, 2.81, -1.59], "Zn47": [3.39, 0.16, -1.52], "Zn61": [3.38, -0.02, 1.72], "Al176": [-1.26, 2.61, 3.16], "O240": [-0.91, 4.37, 3.04], "O218": [-2.74, 3.03, 4.03], "O207": [-0.94, 3.26, 5.69], "Al142": [-0.27, 1.76, 6.59], "Al175": [-2.1, 4.52, 4.99], "Al170": [0.38, 4.38, 5.96]}}], "hydrogen's_vibrations_in_r²SCAN": {"charge": "−1", "stretches_with_only_that_bond's_atoms_moving_per_cm": [{"bond": "O83–H254", "length_angstrom": 0.983, "with_H": {"harmonic": 3467, "anharmonic_fundamental": 3252}, "with_D": {"harmonic": 2524, "anharmonic_fundamental": 2410}}], "harmonic_modes_of_its_H_with_all_other_atoms_held_per_cm": [816, 921, 3367], "their_zero_point_energy_eV": {"H": 0.316, "D": 0.224}}, "higher_forms_with_the_passivant": {"charge +2": {"r²SCAN": [{"eV_higher": 0.19, "net_spin_moment_mu_B": 1, "new_bonds_angstrom": {"O83–O250": 1.35, "O104–H254": 0.97, "Al150–O224": 1.85}, "broken_bonds_angstrom": {"Zn39–O83": 3.43, "Al150–O250": 3.45, "Al176–O207": 2.68}}, {"eV_higher": 1.17, "net_spin_moment_mu_B": 1, "new_bonds_angstrom": {"Zn56–O104": 2.29, "O83–O250": 1.33, "O128–H254": 0.99, "Al150–O224": 1.81}, "broken_bonds_angstrom": {"Zn39–O83": 3.42, "Zn63–O128": 2.48, "Al150–O250": 3.52, "Al176–O207": 2.75}}, {"eV_higher": 1.2, "net_spin_moment_mu_B": 1, "new_bonds_angstrom": {"O83–O250": 1.33, "Al150–O224": 1.82, "Al154–O180": 2.22, "O241–H254": 1.02}, "broken_bonds_angstrom": {"Zn39–O83": 3.45, "Al150–O250": 3.56, "Al176–O207": 2.82}}]}, "charge +1": {"r²SCAN": [{"eV_higher": 0.4, "net_spin_moment_mu_B": 0, "new_bonds_angstrom": {"O109–H254": 0.98, "Al150–O224": 1.87}, "broken_bonds_angstrom": {"Al150–O250": 2.95, "Al176–O207": 2.75}}]}, "charge 0": {"HSE06": [{"eV_higher": 0.13, "net_spin_moment_mu_B": 1, "new_bonds_angstrom": {"Al150–O224": 1.87, "O250–H254": 0.98}, "broken_bonds_angstrom": {"Al150–O250": 3.04, "Al176–O207": 2.73}}], "r²SCAN": [{"eV_higher": 0.1, "net_spin_moment_mu_B": 1, "new_bonds_angstrom": {"O109–H254": 0.98, "Al150–O224": 2.02}, "broken_bonds_angstrom": {"Al176–O207": 2.68}}, {"eV_higher": 0.15, "net_spin_moment_mu_B": 1, "new_bonds_angstrom": {"O109–H254": 0.98, "Al150–O224": 1.86}, "broken_bonds_angstrom": {"Al150–O250": 2.92, "Al176–O207": 2.79}}, {"eV_higher": 0.22, "net_spin_moment_mu_B": 1, "new_bonds_angstrom": {"O109–H254": 0.98}}, {"eV_higher": 0.26, "net_spin_moment_mu_B": 1, "new_bonds_angstrom": {"O250–H254": 0.98}}]}, "charge −1": {"HSE06": [{"eV_higher": 0.14, "net_spin_moment_mu_B": 0, "new_bonds_angstrom": {"O104–H254": 0.98}}], "r²SCAN": [{"eV_higher": 0.04, "net_spin_moment_mu_B": 0, "new_bonds_angstrom": {"O109–H254": 0.98}, "broken_bonds_angstrom": {"Al176–O207": 2.58}}, {"eV_higher": 0.08, "net_spin_moment_mu_B": 0, "new_bonds_angstrom": {"O250–H254": 0.98}, "broken_bonds_angstrom": {"Al176–O207": 2.68}}, {"eV_higher": 0.13, "net_spin_moment_mu_B": 0, "new_bonds_angstrom": {"O104–H254": 0.98}}, {"eV_higher": 1.21, "net_spin_moment_mu_B": 0, "new_bonds_angstrom": {"Zn56–O104": 2.08, "O100–H254": 0.99}, "broken_bonds_angstrom": {"Zn56–O100": 3.23}}]}}, "charges_tried_and_not_held_with_the_passivant": {"r²SCAN": {"+3": "a hole lay in the stack's own filled states, wholly or in part"}}, "run_times": ["r²SCAN relaxation in our DFT code, 25 runs (253 to 254 atoms): 65 to 318 s each on 16 vCPUs (AMD EPYC, AMD EPYC 9755, Intel Xeon).", "search of the defect's forms with the learned potential PET-MAD, 6 runs (252 to 254 atoms): 125 to 346 s each on 16 vCPUs (AMD EPYC, Intel Xeon).", "r²SCAN single point with a search for lower states in our DFT code, 4 runs (253 to 254 atoms): 106 to 646 s each on 16 vCPUs (AMD EPYC, Intel Xeon).", "r²SCAN rough single points on the proposed forms in our DFT code, 15 runs (252 to 254 atoms): 88 to 207 s each on 16 vCPUs (AMD EPYC, AMD EPYC 9755, AMD EPYC 9R45, Intel Xeon, Intel Xeon 6975P-C).", "r²SCAN relaxation in our DFT code, 84 runs (252 to 253 atoms): 9 to 29 s each on one H100.", "relaxations with a learned potential, and not DFT, 21 runs (252 to 254 atoms): 6 to 27 s each on one shared H100.", "r²SCAN single point with a search for lower states in our DFT code, 10 runs (252 to 253 atoms): 11 to 33 s each on one H100.", "HSE06 relaxation in our DFT code, 7 runs (253 to 254 atoms): 237 to 936 s each on 16 vCPUs (AMD EPYC, AMD EPYC 9755, Intel Xeon, Intel Xeon 6975P-C).", "HSE06 single point with a search for lower states in our DFT code (253 atoms): 45 s on one H200.", "HSE06 relaxation in our DFT code, 15 runs (252 to 253 atoms): 14 to 68 s each on one H100.", "HSE06 single point with a search for lower states in our DFT code, 10 runs (252 to 253 atoms): 32 to 95 s each on one H100.", "HISS single point with a search for lower states in our DFT code, 10 runs (252 to 253 atoms): 47 to 111 s each on one H100.", "HISS single point with a search for lower states in our DFT code (253 atoms): 56 s on one H200.", "TASK single point with a search for lower states in our DFT code, 10 runs (252 to 253 atoms): 11 to 26 s each on one H100.", "TASK single point with a search for lower states in our DFT code (253 atoms): 144 s on 16 vCPUs (AMD EPYC).", "r²SCAN displacements of hydrogen in our DFT code (253 atoms): 575 s on 16 vCPUs (Intel Xeon 6975P-C).", "HSE06 single point with a search for lower states in our DFT code, 3 runs (254 atoms): 649 to 1,034 s each on 32 vCPUs (AMD EPYC, AMD EPYC 9755)."]}